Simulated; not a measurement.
{"formula": "Zr3CuZn2", "space_group": "P4/mmm", "property": "electric field gradients and quadrupole couplings", "method": {"name": "r²SCAN", "program": "dft", "known_error": "In our tests on 74 crystals, 83 quadrupole couplings of various elements lay typically 10% from the measured ones, and within 25% four times in five, though small ones can be far off."}, "notes": ["The gradients are for atoms at rest. Vzz is the tensor's principal value of largest size. A coupling is the size of eQVzz/h, for the isotope's tabulated quadrupole moment Q (Stone, IAEA, INDC(NDS)-0833, 2021). A site's number counts its element's sites in the structure's order."], "caution": "Some of these results are doubtful; see the notes after them.", "structure": {"cell": {"a": 3.278, "c": 10.045}, "sites": [["Zr", "1a", 0, 0, 0], ["Zr", "2g", 0, 0, 0.3381], ["Cu", "1d", 0.5, 0.5, 0.5], ["Zn", "2h", 0.5, 0.5, 0.1701]], "relaxed_in": "r²SCAN", "starting_structure": "a calculated one from the Alexandria database"}, "values": {"sites": {"Zr1": {"Vzz_1e21_V_per_m2": -1.35, "asymmetry": 0.0, "isotope": "91Zr", "quadrupole_coupling_size_MHz": 5.76, "highest_NQR_line_MHz": 1.73}, "Zr2": {"Vzz_1e21_V_per_m2": -0.03}, "Cu": {"Vzz_1e21_V_per_m2": -2.19, "asymmetry": 0.0, "Vzz_axis": "along c", "isotope": "63Cu", "quadrupole_coupling_size_MHz": 11.6, "highest_NQR_line_MHz": 5.81}, "Zn": {"Vzz_1e21_V_per_m2": -0.49, "asymmetry": 0.0, "isotope": "67Zn", "quadrupole_coupling_size_MHz": 1.44, "highest_NQR_line_MHz": 0.431}}}, "ground_state": {"method": "r²SCAN", "program": "dft", "energy_above_hull_meV_per_atom": 33, "magnetic_order": "none"}, "notes_on_the_results": {"notes": ["By Löwdin's projections, Cu's d orbitals hold 9.66 electrons, and dxy + dx²−y² − (dxz + dyz)/2 − dz² is −0.03, with z along the axis of Vzz. These counts move charge from anions to cations, so they compare only between sites with like neighbours, and to about 0.03 electron. A positive imbalance makes Vzz more positive, but uneven p orbitals, which aren't counted, often outweigh it.", "At Zr1, Zr2 and Zn, a coarser mesh of k-points may change the gradient by up to a quarter, or by 0.04 × 10²¹ V/m² where it is small.", "At Zr2 the asymmetry comes out as 0.00, and 91Zr's coupling and highest NQR line as 0.107 and 0.032 MHz. Only Vzz is given as a value, and it shows only that the gradient is near zero, since in a metal so small a one may be mostly the k-mesh's noise."]}, "run_times": {"this_property": ["r²SCAN single point with electric field gradients (6 atoms, 3,610 k-points): 10 s on 16 vCPUs (AMD EPYC).", "r²SCAN single point with electric field gradients (6 atoms, 1,800 k-points): 15 s on 4 vCPUs (AMD EPYC).", "r²SCAN single point (6 atoms, 864 k-points): 17 s on 4 vCPUs (AMD EPYC).", "Together these used 4.8 vCPU-minutes."]}}